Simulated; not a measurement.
{"formula": "RuMo2Se4", "space_group": "P-1", "property": "point defect", "of": {"defect": "Cl on Se's site", "site": ["Se", "2i", 0.2769, 0.7873, 0.7835]}, "method": {"name": "HSE06 supercell at one k-point, with the atoms held where r²SCAN left them after a search in PBEsol, and corrected for its size", "program": "VASP 6.6.1, with our DFT code for the band gap and the permittivities, and pydefect 0.10.1 for the correction"}, "notes": ["Only the nearest neighbours are listed, so longer bonds may be left out.", "A shallow level's depth isn't the hybrid's own, since the model takes its mass and permittivity from the study in r²SCAN."], "caution": "Some of these results are doubtful; see the notes after them.", "values": {"host_band_gap_eV": 0.91, "stable_charges": [1, 0], "transition_levels": [{"charges": "+1/0", "above_valence_band_eV": 0.88, "below_conduction_band_eV": 0.03, "kind": "shallow donor"}]}, "structure": {"cell": {"a": 6.705, "b": 6.709, "c": 6.814, "alpha": 92.14, "beta": 94.38, "gamma": 94.02}, "sites": [["Ru", "2i", 0.0504, 0.4108, 0.238], ["Mo", "2i", 0.0845, 0.7625, 0.448], ["Mo", "2i", 0.2633, 0.4589, 0.5906], ["Se", "2i", 0.1222, 0.285, 0.8825], ["Se", "2i", 0.2304, 0.1311, 0.3809], ["Se", "2i", 0.2769, 0.7873, 0.7835], ["Se", "2i", 0.3705, 0.6265, 0.2716]], "relaxed_in": "r²SCAN", "starting_structure": "a calculated one from the Materials Project"}, "ground_state": {"method": "r²SCAN", "program": "our DFT code", "energy_above_hull_meV_per_atom": 0, "magnetic_order": "none"}, "notes_on_the_results": {"notes": ["Charges from +1 to −1 were calculated, in a supercell of 56 atoms whose images lie 10.9 Å apart. There, at one mean-value k-point, away from Γ, VASP relaxed twelve defect structures with PBEsol, and then, with r²SCAN, the best at each charge that the defect held. A relaxation stops, often at its first step in the second functional, once it is predicted to gain under 4 meV more in the first or 8 meV in the second, and that gain is counted. One that runs out of steps may have up to 50 meV left. The size correction (after Kumagai and Oba) uses a static permittivity of 13.6 to 18.0 by axis. Of three sites it is on the one that is lowest at a charge of +1, by 0.35 and 0.38 eV in PBEsol. Its other charges were started only there, and on another site its levels may differ. Of the four sites that Se has, only three were calculated.", "VASP then ran HSE06 on two of the defect's structures and on the perfect cell, with the atoms held. Those are the states that were stable in r²SCAN or might become so, and the hybrid hasn't tested any other charge. The valence-band top is the perfect cell's highest level, moved by r²SCAN's step from its k-point to the true top, and the gap of 0.9 eV is HSE06's by our DFT code.", "As the Fermi level rises through the gap, the defect's charge goes from +1 to 0. (+1/0) is shallow: no deeper state of its electron was found, and a hydrogen-like model with a calculated band mass of 0.61 free-electron masses binds it by roughly 0.034 eV. No negative state was found to be stable in the gap.", "Counting from the valence-band top, the study from r²SCAN's energies, in the same gap, has (+1/0) shallow, about 0.034 eV from the conduction-band bottom by a hydrogen-like model.", "At a charge of +1, it has 1 Ru at 2.42 Å and 2 Mo at 2.47 Å, where Se had 1 Ru at 2.48 Å and 2 Mo at 2.52 Å.", "This method can miss carriers that trap themselves on low-spin Co in its oxides, so it may miss one on Ru here, and a shallow level may in truth be deep. At a charge of −1 the extra electrons spread widely from each of the search's usual starting structures that settled in PBEsol, whose conduction band lies too low. So four distorted starting structures were relaxed again at a k-point where that band lies 0.21 eV higher. None gave a settled structure with those electrons localised in the gap. A DX centre isn't ruled out.", "The remaining notes are on the crystal's structure and ground state.", "At its size, the gap in r²SCAN is typically 20 to 40% too narrow, by our tests, and can be under half the real one."], "on_the_method": {"known_error": "Twenty donors' levels were 0.13 eV from measured ones on average, but the eight deeper than 0.1 eV were 0.3 off and the worst 1.2."}}, "run_times": {"this_property": ["Our DFT code, r²SCAN single point (14 atoms, 36 k-points): 13 s on 4 vCPUs (AMD EPYC).", "Our DFT code, HSE06 single point with band energies (14 atoms, 48 k-points, bands at 1 k-point): 6.0 min on 16 vCPUs (AMD EPYC).", "Our DFT code, HSE06 single point (14 atoms, 48 k-points): 3.4 min on 16 vCPUs (Intel Xeon).", "Our DFT code, r²SCAN single point with band energies (14 atoms, 72 k-points, bands at 4 k-points): 12 s on 16 vCPUs (Intel Xeon).", "Our DFT code, r²SCAN DFPT Γ-point phonons, permittivity and Born charges with their ground state (14 atoms, 128 k-points, further k-points of its own for the field's response): 6.6 min on 16 vCPUs (AMD EPYC).", "pydefect, finite-size charge corrections, 12 runs: 2 to 3 s each on 4 vCPUs (AMD EPYC), summing to 34 s.", "Its runs, timed or not, include those on the perfect crystal, and the semilocal search for the defect's structures."]}}